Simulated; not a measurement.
{"formula": "SnO", "space_group": "Pmn2_1", "property": "point defect", "of": {"defect": "interstitial Li"}, "method": {"name": "r²SCAN+rVV10 supercell at one k-point, searched from several starting structures in PBEsol, corrected for its size, and set against HSE06's band edges", "program": "VASP 6.6.1, with our DFT code for the band edges and the permittivity, and pydefect 0.10.1 for the correction"}, "notes": ["Charges from +1 to −1 were calculated, in a supercell of 48 atoms whose images lie 9.9 Å apart. There, at one mean-value k-point, away from Γ, VASP relaxed eight defect structures with PBEsol, and then, with r²SCAN+rVV10, the best at each charge that the defect held. A relaxation stops, often at its first step in the second functional, once it is predicted to gain under 4 meV more in the first or 8 meV in the second, and that gain is counted. One that runs out of steps may have up to 50 meV left. The size correction (after Kumagai and Oba) uses a static permittivity of 9.5 to 13.9 by axis.", "Only the nearest neighbours are listed, so longer bonds may be left out.", "The remaining notes are on the crystal's structure and ground state.", "A real form can lie above another if it is made at high pressure or temperature. DFT can also misrank two forms, as r²SCAN puts rutile above anatase, and hcp Co above bcc.", "The gap in r²SCAN+rVV10 is typically 20 to 30% too narrow, by our tests."], "caution": "Some of these results are doubtful; see the notes after them.", "values": {"host_band_gap_eV": 2.08, "stable_charges": [1, 0], "transition_levels": [{"charges": "+1/0", "above_valence_band_eV": 2.04, "below_conduction_band_eV": 0.04, "kind": "shallow donor"}], "formation_energy_with_fermi_level_at_valence_band_top_eV": {"+1": 0.26, "0": 2.3}, "formation_energy_with_fermi_level_in_mid_gap_eV": 1.3, "growth_for_these_energies": {"favours_the_defect": "most", "chemical_potentials_from_elements_at_0_K_eV": {"Li": -1.95}, "in_equilibrium_with": ["the phases into which the crystal would decompose, in its place", "elemental Sn", "solid SnO₂ from the Materials Project", "solid Li₂SnO₃"]}}, "structure": {"cell": {"a": 3.303, "b": 5.757, "c": 4.001}, "sites": [["Sn", "2a", 0, 0.2295, 0], ["O", "2a", 0, 0.8936, 0.2156]], "relaxed_in": "r²SCAN+rVV10", "starting_structure": "a calculated one from the Materials Project"}, "ground_state": {"method": "r²SCAN+rVV10", "program": "our DFT code", "energy_above_hull_meV_per_atom": 130, "magnetic_order": "none"}, "notes_on_the_results": {"notes": ["Aligned by the mean electrostatic potential, HSE06's valence-band top lies 0.27 eV below r²SCAN+rVV10's, and its conduction-band bottom 0.16 eV above r²SCAN+rVV10's, whose gap is 1.65 eV with the supercell's settings. These values leave out spin–orbit coupling, which narrows the ground state's gap by 0.08 eV. Unless it is said below, a deep level stays put while those edges move, so its depth changes by that edge's shift.", "The level (+1/0) is shallow: no deeper state of its electron was found by a search that began in PBEsol, and a hydrogen-like model with a calculated band mass of 0.35 free-electron masses binds it by roughly 0.036 eV.", "At a charge of +1, it has 3 O at 1.97 Å, and one Sn atom has moved 0.8 Å away from it.", "These energies put the crystal 130 meV per atom above its competing phases of other formulas, so it is taken as level with them, which narrows the chemical potentials' range or fixes them. From its element at 0 K, whatever else that would form, it costs 1.95 eV less.", "O₂ is taken as no richer than at 1000 K and 1 bar, and all else is at 0 K. No growth is in equilibrium with so unstable a crystal. Its own atoms' chemical potentials are on average 0.13 eV higher than those that are used, and one element's may be many times that, which would shift the formation energies, but not the levels.", "The remaining notes are on the crystal's structure and ground state.", "Another structure of this formula, a measured one (COD 1100021) in space group P4/nmm, lies 91 meV per atom below the crystal."], "on_the_method": {"known_error": "This sort of defect wasn't checked systematically, but donors' levels deeper than 0.1 eV were 0.4 eV from measured ones on average, and anion vacancies' 0.6 eV; formation energies were 0.5 eV off for Schottky and Frenkel pairs, nearly all in halides, and a like calculation of neutral oxygen vacancies was 0.8 eV off."}}, "run_times": {"this_property": ["Our DFT code, r²SCAN single point, 2 runs (4 atoms): 3 s (120 k-points) and 7 s (490 k-points) on 4 vCPUs (Intel Xeon 6975P-C).", "Our DFT code, r²SCAN single point with band energies, 3 runs (4 atoms, 120 k-points): from 3 s (bands at 20 k-points) to 8 s (bands at 151 k-points) on 4 vCPUs, summing to 15 s.", "Our DFT code, HSE06 single point with band energies (4 atoms, 120 k-points, bands at 5 k-points): 32 s on 16 vCPUs (AMD EPYC).", "Our DFT code, r²SCAN single point with band energies (4 atoms, 315 k-points, bands at 4 k-points): 5 s on 4 vCPUs (AMD EPYC).", "Our DFT code, r²SCAN DFPT Γ-point phonons, permittivity and Born charges with their ground state (4 atoms, 180 k-points, further k-points of its own for the field's response): 30 s on 4 vCPUs (Intel Xeon 6975P-C).", "pydefect, finite-size charge corrections, 8 runs: 1 to 3 s each on 4 vCPUs, summing to 19 s.", "Its runs, timed or not, include those on the perfect crystal, and any on an element, but not those behind its hull of competing phases."]}}